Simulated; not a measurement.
{"fragment": "SiHCl3", "formula": "SiHCl3", "covered_by": "Me-amd*, 3 in the cell, or 1.9 a nm²", "abbreviations": {"Me-amd": "N,N'-dimethylacetamidinate, C4H9N2"}, "face": "NiSi(111)", "about": "Part of a network of reactions for the thermal atomic layer deposition of NiSi on itself. The slab was cut from the crystal at rev-vdW-DF2's lattice (a = 5.156, b = 3.364, c = 5.600 Å), and is 8.2 Å thick, with its lowest 57% of atoms held and Ni and Si outermost. In rev-vdW-DF2 it had the lowest surface energy, by only 1 to 3%, of 39 endings of 9 low-index faces that aren't polar, each in its smallest cell, at chemical potentials midway between those of the film's equilibria with its two neighbouring solids. In rev-vdW-DF2's tests of this slab with Cl, CO and an adatom, a finer k-mesh than the energies' moved an energy of adsorption by up to 0.01 eV (0.8%), a wider cell (where the site was the same) by 0.009 eV (0.7%), and more held layers by 0.03 eV (2.3%), where the percentages are of those energies' mean size.", "method": "Plane-wave PAW DFT in our DFT code. rev-vdW-DF2 made the structures and vibrations, from starts that learned potentials proposed, and r²SCAN+rVV10, optB88-vdW and RPBE are single points on those structures. optB88-vdW is close kin to rev-vdW-DF2, so their agreement shows little. RPBE has no dispersion, so it binds large fragments too weakly, to the slab and to each other. A star marks what is adsorbed. Energies are electronic, with no zero-point energy unless they say so. PET-MAD ran with D3 dispersion. The slab is Ni56Si64, with its lowest 68 atoms held, in a cell of 1.54 nm² by 27.5 Å, with a dipole correction. Its k-mesh is 2×2 shifted for structures and 3×3 shifted for energies, which are extrapolated from a Gaussian smearing of 0.2 eV. Each energy had a search for lower electronic states. rev-vdW-DF2's also tested for a magnet, and the other methods have spin only where it found one. In a bond or a structure the slab's atoms are marked (s) and the layer's (l), and z is from the slab's highest atom under the layer alone. Atoms count as bonded within 1.22 times the sum of their covalent radii plus 0.1 Å, and hollows of different stacking aren't told apart. Wavenumbers are with the slab held still, so by the reduced mass the stretch of a bond to one of its atoms is too low, by up to about half where that atom is much the lighter. The layer is held still too, so the stretch of a heavy atom's bond to one of its light atoms can be several times too low. The layer's copies are spectators, and whatever the equation names is added to them. Every structure has that same count, which stay whole on the slab but are arranged anew, and its energy is taken against the layer alone, as its own search arranged it, which needn't be the lowest way. What is added can squeeze the spectators into the rest of a small cell, which can cost more than on a wide face at this coverage. Only a metal atom that is added, bare or in a complex, may bond to spectators, and not if one of its ligands is their like. Any other bond to one counts as another species, and so as another step. Whether such a layer would form, or last at a process's temperature, isn't tested here.", "the_layer_alone_in_rev-vdW-DF2": {"copies_by_their_bonds": {"C to 1 Si; N to 1 Si (×2)": 2, "N to 1 Si (×2)": 1}}, "known_errors": ["Against 9 binding energies of H, O and small molecules on Ru, Rh and Ir, derived from measurements, the mean absolute error was 0.33 eV (29% of the mean size) in rev-vdW-DF2, 0.49 (43%) in r²SCAN+rVV10, 0.33 (29%) in optB88-vdW and 0.29 (25%) in RPBE. In rev-vdW-DF2, all of them were too strong. RPBE's error is mostly that of NH₃ and two alkanes, which it binds too weakly or not at all. In rev-vdW-DF2, 7 differences between them of over 0.2 eV (0.61 on average) were 25% off, and 100% had the right sign. So rev-vdW-DF2 missed our pass mark (0.2 eV and 25%, with differences under 50% off and 85% right in sign). Trends between faces are barely tested. No measured case had a halogen, a precursor or a large ligand, or was on Mo or a compound.", "That check is of clean faces. Among spectators only two values were checked, water's binding among O on Ru and CO's barrier to burning among O on Rh (with 0.44 of a layer, against the measured 0.5), and the mean absolute error was 0.18 eV (20% of the mean size) in rev-vdW-DF2, 0.33 (37%) in r²SCAN+rVV10, 0.18 (21%) in optB88-vdW and 0.27 (30%) in RPBE. These are too few for a pass.", "A lower arrangement may exist. A fragment that is no step's reactant has seldom had such a start.", "Of 161 random states and tops on covered faces, a search twice as long from another seed found one lower by over 0.1 eV for 29 (18%), by 1.12 eV at most, and only a higher one for 25. It found one for 1 of the 2 that had none.", "In 14 random cases with no spin in the narrower cells, VASP's r²SCAN+rVV10 gave the saddles' heights over their two ends within 0.008 eV of this program's on average (1.0% of their mean size), and 0.04 eV at worst."], "search": "The learned potential PET-MAD relaxed 112 starts, and then 64 changes to the lowest. The starts brought the free molecule down onto the layer or into a hole in it, or took its poses from the clean face, so a lower form may lie behind a barrier. Another learned potential relaxed the lowest again. DFT relaxed 6 of the proposed structures.", "reaction": "SiHCl3(g) → SiHCl3*", "its_energy_eV": {"covered": {"rev-vdW-DF2": -0.61, "r²SCAN+rVV10": -0.63, "optB88-vdW": -0.78, "RPBE": 0.31, "range": "1.09 eV, 187% of their mean size (0.17 eV without RPBE)", "signs": "differ, but only by RPBE's"}, "clean": {"rev-vdW-DF2": -0.4, "r²SCAN+rVV10": -0.42, "optB88-vdW": -0.5, "RPBE": 0.21}}, "rise_from_the_clean_face_eV": {"rev-vdW-DF2": -0.21, "r²SCAN+rVV10": -0.21, "optB88-vdW": -0.28, "RPBE": 0.1, "range": "0.38 eV, 190% of their mean size (0.07 eV without RPBE)", "signs": "differ, but only by RPBE's"}, "in_rev-vdW-DF2": {"bonded": "it lies clear of the slab", "bonded_on_the_clean_face": "no bond to the slab", "bonds_to_the_slab_Å": "none, and the nearest contact is 2.81 Å", "own_bonds_Å": {"Cl1–Si2": 2.05, "Si2–H3": 1.48, "Si2–Cl4": 2.06, "Si2–Cl5": 2.06}, "bader_charge_e": -0.06, "bader_charges_e": {"Cl1": -0.74, "Si2": 2.76, "H3": -0.6, "Cl4": -0.74, "Cl5": -0.74}, "work_function_eV": {"the_layer_alone": 3.22, "with_it": 3.51}, "wavenumbers_cm-1": "27 30 34 39 47 59 164 169 231 450 543 557 721 756 2189", "to_the_nearest_spectators_Å": ["Cl1–H(l) 2.86", "Cl1–H(l) 2.94", "Cl4–H(l) 3.11"], "structure_Å": "Cl1 0.00 0.00 3.14; Si2 -0.14 2.02 3.48; H3 0.09 2.76 2.23; Cl4 1.29 2.53 4.88; Cl5 -1.99 2.43 4.27; H(l) -2.77 -0.42 2.57; H(l) 2.87 0.47 2.71; H(l) 2.30 4.78 2.98"}, "notes": ["Some of the clean face's values are from a cell of another width."], "run_times": ["a search for a fragment's layers with the learned potential PET-MAD (240 atoms): 5,788 s on 16 vCPUs (AMD EPYC).", "anneals by molecular dynamics, and relaxations with a learned potential, and not DFT (165 atoms): 123 s on one shared H100.", "relaxations with a learned potential, and not DFT, 2 runs (165 to 170 atoms): 2 s each on one shared H100.", "rev-vdW-DF2 relaxation of a slab in our DFT code, 10 runs (165 to 170 atoms): 231 to 837 s each on 16 vCPUs (AMD EPYC, Intel Xeon).", "rev-vdW-DF2 single point on a slab in our DFT code, with a search for lower electronic states, 2 runs (165 atoms): 83 to 925 s each on 16 vCPUs (AMD EPYC, Intel Xeon).", "a search for a fragment's poses with the learned potential PET-MAD (125 atoms): 744 s on 16 vCPUs (Intel Xeon).", "a search for a fragment's poses among spectators with the learned potential PET-MAD (170 atoms): 1,203 s on 16 vCPUs (AMD EPYC).", "r²SCAN+rVV10 single point on a slab in our DFT code, with a search for lower electronic states, 2 runs (165 to 170 atoms): 291 to 395 s each on 16 vCPUs (AMD EPYC).", "optB88-vdW single point on a slab in our DFT code, with a search for lower electronic states, 2 runs (165 to 170 atoms): 149 to 262 s each on 16 vCPUs (AMD EPYC, Intel Xeon).", "RPBE single point on a slab in our DFT code, with a search for lower electronic states, 2 runs (165 to 170 atoms): 105 to 126 s each on 16 vCPUs (AMD EPYC).", "a run of our DFT code that needed more memory (170 atoms): 1,417 s on 16 vCPUs (Intel Xeon).", "rev-vdW-DF2 single point on a slab in our DFT code, with a search for lower electronic states (170 atoms): 347 s on 32 vCPUs (AMD EPYC).", "rev-vdW-DF2 force constants of an adsorbate by finite differences in our DFT code (170 atoms): 2,805 s on 16 vCPUs (Intel Xeon)."]}